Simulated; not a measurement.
{"material": "amorphous Ge₁₆Se₇₀S₁₄", "family": "infrared chalcogenide glasses", "design": {"base": "Se", "second": "Ge", "second_percent": 16, "third": "S", "third_percent": 14, "fourth": null, "fourth_percent": 0}, "nominal_atomic_percent": {"Ge": 16.0, "S": 14.0, "Se": 70.0}, "method": "One cell of this glass, which learned potentials quenched from the melt and DFT then relaxed. One cell's values scatter about the glass's. The melts were cooled under a load, which was chosen to bring six trial glasses near their measured densities. So fast a quench leaves more disorder than a real glass has, and the composition may really crystallise or unmix. VASP then calculated the cells in r²SCAN+rVV10 at one k-point, without spin. A cell counts as relaxed if no force is over 0.15 eV/Å. A learned potential proposes how the ions follow a strain or a field, and directions in which it slides are pinned. That can leave one cell's modulus a fifth too high. The moduli are Voigt's averages, an upper bound. Neighbours are counted within 0.4 Å of the sum of their covalent radii but not across four-membered rings, and their means are over the atoms. The mean bond length averages each kind of bond's median. The formation energy is from the elements' crystals and molecules, whose runs had their own cutoff and k-meshes, with no correction. The electrons' responses are plain r²SCAN's. The spectrum is of independent electrons on a finer mesh, with the empty bands raised by HSE06's shift. Tauc's line is fitted where α is 100,000 to 400,000 per cm. The index is at 1550 nm, from that spectrum alone. The index leaves out the defects' absorption, below the Tauc gap or under 0.25 eV in r²SCAN. A nearly gapless cell's index can be a fifth from the others'.", "check_against_measurements": {"summary": "Against measurements on chalcogenide films and glasses, this method's mean error, and its root-mean-square error in a change, were: density 3% low and 4% (32 cases, and 1 with no value); Young's modulus 14% low and 20% (32 cases); index 7% high and 11% (18 cases); dielectric constant κ 4% high and 24% (8 cases, and 2 with no value); Tauc gap 22% low and 29% (27 cases). Over amorphous materials of all sorts, they were 1% high and 2% for 50 bond lengths, and 1% high and 13% for 53 coordination numbers. Between like materials the Tauc gap did no better than predicting no change. There were too few cases to judge dielectric constant κ. No formation energy or thermal conductivity was compared.", "properties": {"density": {"bar": "met", "least_change_taken_as_resolved": "10%"}, "Young's modulus": {"bar": "missed, with an error in a change of 20%, against a bar of 13% and 44% for predicting no change", "least_change_taken_as_resolved": "22%"}, "refractive index": {"bar": "missed, with an error in a change of 11%, against a bar of 3.5% and 22% for predicting no change", "least_change_taken_as_resolved": "13%"}, "mean bond length": {"bar": "missed, with an error in a change of 2.7% among films, against a bar of 2% and 22% for predicting no change", "least_change_taken_as_resolved": "4%"}, "mean coordination number": {"bar": "missed, with an error in a change of 13% (15% among films), against a bar of 10% and 69% for predicting no change", "least_change_taken_as_resolved": "17%"}}, "failed": {"Tauc gap, between like materials": "an error in a change of 29%, against a bar of 9% and 24% for predicting no change"}}, "atoms_in_the_cell": {"Ge": 16, "S": 14, "Se": 70}, "density_g_per_cm3": 3.954, "youngs_modulus_gpa": 11.141, "mean_coordination": 2.32, "mean_bond_length_angstrom": 2.337, "formation_energy_ev_per_atom": -0.063, "static_dielectric_constant": 7.468, "refractive_index": 2.432, "tauc_gap_ev": 1.778, "bulk_modulus_gpa": 10.567, "shear_modulus_gpa": 4.206, "electronic_dielectric_constant": 5.99, "hse06_gap_between_levels_at_gamma_ev": 1.932, "failures": [], "structure_from_the_learned_potential": {"cubic_cell_side_angstrom": 14.359, "positions_angstrom": {"Ge": [[6.072, 2.502, 13.528], [3.706, 4.966, 0.322], [10.931, 8.88, 1.287], [11.404, 4.477, 6.723], [13.38, 6.405, 5.419], [9.828, 13.81, 3.374], [9.426, 6.504, 13.869], [3.723, 0.846, 11.098], [3.948, 12.764, 3.53], [12.782, 14.118, 1.794], [9.115, 3.377, 1.11], [13.729, 10.924, 0.494], [14.061, 8.634, 3.109], [9.033, 3.204, 8.05], [1.758, 8.11, 9.575], [3.784, 10.949, 0.711]], "S": [[11.783, 0.494, 3.657], [1.72, 3.858, 11.957], [11.205, 13.993, 0.221], [4.906, 13.726, 1.707], [9.104, 12.979, 12.242], [9.908, 5.241, 8.215], [3.395, 6.408, 2.028], [11.313, 6.78, 0.665], [0.02, 2.774, 2.744], [8.039, 5.268, 0.734], [0.471, 9.045, 1.097], [13.58, 12.111, 2.361], [3.677, 9.035, 13.977], [13.396, 13.564, 6.59]], "Se": [[12.014, 3.888, 13.144], [8.25, 1.702, 14.054], [11.776, 9.202, 3.453], [0.827, 14.043, 9.621], [4.594, 10.561, 7.533], [8.005, 0.962, 3.686], [5.54, 5.215, 4.288], [0.776, 9.714, 4.933], [13.003, 9.722, 10.187], [4.273, 12.838, 7.084], [8.601, 9.04, 6.251], [8.248, 8.563, 13.66], [13.723, 4.794, 7.113], [5.196, 6.029, 13.187], [0.07, 1.319, 1.048], [2.352, 12.788, 0.075], [2.045, 1.168, 5.242], [4.257, 9.88, 11.915], [10.924, 12.69, 10.964], [6.094, 12.073, 10.273], [3.985, 8.067, 10.532], [12.454, 1.735, 10.034], [7.191, 0.74, 9.78], [10.777, 0.036, 9.432], [5.433, 6.928, 2.588], [8.52, 2.674, 10.292], [4.468, 1.958, 9.157], [0.142, 6.611, 10.503], [12.211, 11.665, 7.045], [11.141, 5.864, 4.831], [2.044, 2.832, 3.551], [2.275, 7.455, 7.352], [1.435, 4.667, 13.976], [13.728, 8.575, 6.462], [8.596, 9.154, 1.577], [2.301, 2.802, 8.419], [1.773, 13.577, 3.994], [0.248, 6.347, 3.42], [9.291, 11.994, 4.808], [5.485, 0.361, 12.604], [1.008, 13.205, 7.348], [8.958, 3.065, 3.476], [6.938, 7.525, 6.857], [8.334, 7.395, 10.643], [2.771, 13.068, 10.523], [3.53, 10.469, 3.029], [1.737, 1.655, 12.149], [5.933, 12.02, 0.743], [3.321, 4.123, 6.812], [7.476, 5.709, 5.401], [10.153, 12.721, 6.884], [0.69, 11.808, 13.109], [11.682, 10.282, 13.849], [10.813, 2.19, 6.795], [4.788, 2.981, 1.094], [13.436, 8.176, 11.902], [7.652, 11.383, 11.893], [12.758, 1.725, 12.289], [5.676, 4.169, 11.858], [9.642, 9.21, 9.871], [7.527, 0.581, 7.447], [7.048, 2.816, 6.808], [10.435, 8.667, 7.734], [0.872, 10.319, 9.686], [11.483, 3.353, 0.977], [4.121, 6.052, 7.871], [9.79, 5.799, 11.625], [5.549, 13.24, 5.189], [9.858, 12.619, 1.314], [6.747, 10.713, 8.404]]}}, "structure_relaxed_by_dft": {"cubic_cell_side_angstrom": 14.42, "positions_angstrom": {"Ge": [[6.078, 2.528, 13.565], [3.617, 4.921, 0.322], [10.965, 8.917, 1.312], [11.36, 4.488, 6.78], [13.393, 6.39, 5.459], [9.894, 13.87, 3.363], [9.379, 6.558, 13.95], [3.721, 0.831, 11.132], [3.934, 12.849, 3.551], [12.838, 14.163, 1.801], [9.075, 3.398, 1.106], [13.749, 10.942, 0.51], [14.102, 8.646, 3.159], [8.956, 3.214, 8.089], [2.159, 8.316, 9.641], [3.657, 10.938, 0.798]], "S": [[11.845, 0.492, 3.67], [1.685, 3.84, 12.015], [11.271, 14.073, 0.209], [4.854, 13.723, 1.645], [9.231, 13.251, 12.187], [9.845, 5.245, 8.282], [3.323, 6.377, 2.031], [11.276, 6.79, 0.708], [0.012, 2.825, 2.684], [7.964, 5.282, 0.702], [0.476, 9.092, 1.149], [13.582, 12.131, 2.385], [3.551, 9.062, 14.052], [13.524, 13.676, 6.556]], "Se": [[12.021, 3.876, 13.192], [8.245, 1.69, 14.144], [11.809, 9.207, 3.493], [0.839, 14.085, 9.646], [4.761, 10.755, 7.53], [8.082, 0.969, 3.709], [5.468, 5.291, 4.321], [0.764, 9.651, 5.028], [13.281, 9.631, 10.263], [4.375, 13.025, 7.139], [8.662, 9.04, 6.326], [8.23, 8.651, 13.787], [13.697, 4.719, 7.127], [4.985, 6.022, 13.169], [0.062, 1.312, 1.047], [2.278, 12.808, 0.122], [1.948, 1.198, 5.239], [4.52, 10.095, 12.205], [11.075, 12.833, 10.97], [6.167, 11.999, 10.413], [4.392, 8.468, 10.574], [12.56, 1.783, 10.056], [7.144, 0.627, 9.689], [10.973, 0.031, 9.346], [5.361, 6.931, 2.55], [8.5, 2.522, 10.297], [4.329, 1.849, 9.089], [0.703, 6.668, 10.565], [12.354, 11.762, 6.938], [11.115, 5.933, 4.917], [2.023, 2.845, 3.532], [2.767, 7.695, 7.422], [1.346, 4.573, 14.066], [13.665, 8.557, 6.478], [8.636, 9.234, 1.63], [2.174, 2.825, 8.519], [1.745, 13.638, 3.995], [0.169, 6.327, 3.437], [9.369, 12.003, 4.746], [5.575, 0.397, 12.567], [1.063, 13.28, 7.343], [9.026, 3.077, 3.484], [6.925, 7.607, 6.896], [8.296, 7.429, 10.694], [2.72, 13.097, 10.667], [3.466, 10.538, 3.156], [1.77, 1.636, 12.235], [5.823, 11.96, 0.717], [3.141, 4.168, 6.883], [7.408, 5.735, 5.444], [10.211, 12.648, 6.857], [0.65, 11.807, 13.175], [11.727, 10.265, 13.898], [10.726, 2.197, 6.822], [4.745, 2.951, 1.054], [13.907, 8.141, 11.943], [7.88, 11.563, 11.997], [12.818, 1.744, 12.308], [5.673, 4.178, 11.892], [9.654, 9.226, 9.945], [7.548, 0.551, 7.358], [7.005, 2.784, 6.787], [10.464, 8.613, 7.845], [1.022, 10.4, 9.65], [11.444, 3.386, 0.966], [4.23, 5.937, 7.99], [9.745, 5.856, 11.701], [5.535, 13.484, 5.158], [9.919, 12.69, 1.29], [6.903, 10.78, 8.481]]}}, "run_times": ["melt and quench on a learned NEP in LAMMPS, and an anneal on PET-MAD-S 1.6, 6 runs (100 atoms): 1,188 to 1,367 s each on 4 vCPUs (AMD EPYC).", "r²SCAN+rVV10 relaxation in VASP, 6 runs (100 atoms): 527 to 1,697 s each on 16 vCPUs (AMD EPYC).", "r²SCAN response to a field in VASP, 4 runs (100 atoms): 1,831 to 4,478 s each on 16 vCPUs (AMD EPYC, Intel Xeon).", "r²SCAN+rVV10 force constants in VASP, 4 runs (100 atoms): 788 to 1,212 s each on 16 vCPUs (AMD EPYC).", "r²SCAN+rVV10 elastic constants in VASP, 6 runs (100 atoms): 842 to 1,435 s each on 16 vCPUs (AMD EPYC, Intel Xeon).", "HSE06 levels in VASP, 4 runs (100 atoms): 220 to 247 s each on 16 vCPUs (AMD EPYC).", "r²SCAN optical spectrum in VASP, 4 runs (100 atoms): 584 to 1,473 s each on 16 vCPUs (AMD EPYC)."]}